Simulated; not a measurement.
{"formula": "CePd2Sn3", "space_group": "Pbcm", "property": "a calculation that gave no result", "of": {"calculation": "a calculation of field gradients", "settings": {"element": "Pd", "spin_orbit": false}}, "method": {"name": "a calculation of field gradients, for the crystal as relaxed in r²SCAN", "program": "dft"}, "notes": ["The remaining notes are on the crystal's structure and ground state.", "r²SCAN leaves the 4f electron of trivalent Ce at the Fermi level, which can make an insulator a metal. A partly filled 4f shell has several states in r²SCAN, and a calculation can end in one that is up to 0.1 eV per atom above the lowest.", "r²SCAN can give a metal moments that are too large, or that the real one lacks, and can choose the wrong order."], "caution": "The crystal's structure or ground state is in some doubt; see the notes after the results.", "structure": {"cell": {"a": 13.894, "b": 6.31, "c": 6.213}, "sites": [["Ce", "4d", 0.2015, 0.0131, 0.25], ["Pd", "4c", 0.4089, 0.25, 0], ["Pd", "4d", 0.1149, 0.5096, 0.25], ["Sn", "4c", 0.0024, 0.25, 0], ["Sn", "4d", 0.3044, 0.5137, 0.25], ["Sn", "4d", 0.4383, 0.8936, 0.25]], "relaxed_in": "r²SCAN", "starting_structure": "a calculated one from the Materials Project"}, "ground_state": {"method": "r²SCAN", "program": "dft", "energy_above_hull_meV_per_atom": 0, "magnetic_order": "antiferromagnetic", "kind_of_order_is_decided_in_this_method": false}, "notes_on_the_results": {"notes": ["It was stopped before it finished.", "The remaining notes are on the crystal's structure and ground state.", "The magnetic order is undecided, since the lowest states are too close to rank with confidence."]}, "run_times": {"this_calculation": ["r²SCAN single point with electric field gradients, with its SCF unconverged, 4 runs (48 atoms, spin-polarised): from 47 min (63 k-points) to 3.8 h (96 k-points) on 16 vCPUs (AMD EPYC), summing to 7.4 h.", "r²SCAN single point with electric field gradients, out of memory (48 atoms, 96 k-points, spin-polarised): 3 s on 32 vCPUs (AMD EPYC).", "r²SCAN single point with electric field gradients (48 atoms, 63 k-points, spin-polarised): 1.9 h on 32 vCPUs (Intel Xeon).", "Together these used 179 vCPU-hours."]}}